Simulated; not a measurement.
{"formula": "KH4F5", "space_group": "I4_1/a", "property": "band gap", "method": {"name": "HSE06, without phonons or spin–orbit coupling, but for the values that name the coupling", "program": "dft"}, "notes": ["HSE06's band edges were sought on its k-mesh, at points where the ground state's bands lie at or near their edges, and where its own levels pointed to a narrower gap. So a place that symmetry doesn't fix is usually taken from those bands, and is only rough.", "Coordinates of k are in the reciprocal axes of the conventional cell."], "caution": "The crystal's structure or ground state is in some doubt; see the notes after the results.", "values": {"band_gap_eV": 9.95, "gap_type": "indirect, but nearly direct", "valence_top_at": "near k = (0.33, 0.33, 0)", "conduction_bottom_at": "Γ", "least_direct_gap_eV": 9.97, "least_direct_gap_at": "Γ", "band_gap_with_spin_orbit_eV": 9.95}, "structure": {"origin_choice": 2, "cell": {"a": 6.216, "c": 12.79}, "sites": [["K", "4a", 0, 0.25, 0.125], ["H", "16f", 0.1218, 0.096, 0.6885], ["F", "4b", 0, 0.25, 0.625], ["F", "16f", 0.2045, 0.4927, 0.2714]], "relaxed_in": "r²SCAN", "starting_structure": "a calculated one from the Materials Project"}, "ground_state": {"method": "r²SCAN", "program": "dft", "energy_above_hull_meV_per_atom": 0, "band_gap_eV": 8.49, "magnetic_order": "none"}, "notes_on_the_results": {"notes": ["Spin–orbit coupling doesn't change the gap in r²SCAN on this structure, and so is taken not to change HSE06's.", "The remaining notes are on the crystal's structure and ground state.", "The crystal's relaxation moved far from the starting structure."], "on_the_method": {"known_error": "In our tests on 19 halides to which it gave over 6 eV, HSE06 was 2 eV narrower than the measured gap on average."}}, "run_times": {"this_property": ["HSE06 single point with band energies (20 atoms, 3×3×3 k-mesh, bands at 4 k-points): 18 s on 16 vCPUs (AMD EPYC).", "r²SCAN+SOC single point with band energies (20 atoms, 36 k-points, with a search for the band edges over many further k-points): 9 s on 16 vCPUs (AMD EPYC).", "Together these used 7.2 vCPU-minutes.", "Of these, the runs added for a study of the band edges with spin–orbit coupling (methods run: r²SCAN+SOC) used 2.4 vCPU-minutes.", "A calculation may also rest on runs that weren't added for it."]}}